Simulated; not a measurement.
{"formula": "MgIn2S4", "space_group": "P4_122", "property": "electric field gradients and quadrupole couplings", "method": {"name": "r²SCAN", "program": "dft", "known_error": "In our tests on 74 crystals, 83 quadrupole couplings of various elements lay typically 10% from the measured ones, and within 25% four times in five, though small ones can be far off."}, "notes": ["The gradients are for atoms at rest. Vzz is the tensor's principal value of largest size. A coupling is the size of eQVzz/h, for the isotope's tabulated quadrupole moment Q (Stone, IAEA, INDC(NDS)-0833, 2021). A site's number counts its element's sites in the structure's order.", "Spin–orbit coupling is left out, which can move the gradients at and beside In. In our tests it moved some heavy elements' by next to nothing, and Bi's in Bi₂Se₃ by over half.", "The remaining notes are on the crystal's structure and ground state.", "The gap in r²SCAN is typically 20 to 30% too narrow, by our tests."], "caution": "Some of these results are doubtful; see the notes after them.", "values": {"sites": {"Mg": {"Vzz_1e21_V_per_m2": -0.061, "asymmetry": 0.11, "isotope": "25Mg", "quadrupole_coupling_size_MHz": 0.295, "highest_NQR_line_MHz": 0.088}, "In1": {"Vzz_1e21_V_per_m2": -0.88, "asymmetry": 0.91, "Vzz_axis": "at 45° to its shortest bond (to S)", "isotope": "115In", "quadrupole_coupling_size_MHz": 16.3, "highest_NQR_line_MHz": 2.53}, "In2": {"Vzz_1e21_V_per_m2": -1.78, "asymmetry": 0.98, "isotope": "115In", "quadrupole_coupling_size_MHz": 33.2, "highest_NQR_line_MHz": 5.08}, "S1": {"Vzz_1e21_V_per_m2": 10.0, "asymmetry": 0.67, "isotope": "33S", "quadrupole_coupling_size_MHz": 16.8, "highest_NQR_line_MHz": 9.02}, "S2": {"Vzz_1e21_V_per_m2": 8.55, "asymmetry": 0.78, "isotope": "33S", "quadrupole_coupling_size_MHz": 14.3, "highest_NQR_line_MHz": 7.86}}}, "structure": {"cell": {"a": 7.611, "c": 10.76}, "sites": [["Mg", "4a", 0, 0.2419, 0], ["In", "4b", 0.5, 0.2398, 0], ["In", "4c", 0.2512, 0.2512, 0.375], ["S", "8d", 0.0125, 0.2469, 0.76], ["S", "8d", 0.2476, 0.4785, 0.9932]], "relaxed_in": "r²SCAN", "starting_structure": "a calculated one from the Open Quantum Materials Database"}, "ground_state": {"method": "r²SCAN", "program": "dft", "energy_above_hull_meV_per_atom": 0, "magnetic_order": "none"}, "notes_on_the_results": {"notes": ["By Löwdin's projections, In1's p orbital along the axis of Vzz holds 0.54 electrons, and the two across it 0.52 each on average; In2's p orbital along the axis of Vzz holds 0.49 electrons, and the two across it 0.49 each on average. These counts move charge from anions to cations, so they compare only between sites with like neighbours, and to about 0.03 electron. In our tests an imbalance of under 0.2 electron followed the gradient poorly.", "Where the asymmetry is near 1, Vzz's sign and axis say little."]}, "run_times": {"this_property": ["r²SCAN single point with electric field gradients (28 atoms, 64 k-points): 41 s on 4 vCPUs (AMD EPYC).", "r²SCAN single point (28 atoms, 64 k-points): 62 s on 4 vCPUs (AMD EPYC).", "Together these used 6.9 vCPU-minutes."]}}